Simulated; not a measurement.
{"formula": "C22H12N2", "space_group": "P2_1/c", "property": "Bader charges", "method": {"name": "r²SCAN+rVV10, with Bader's analysis of the density", "program": "our DFT code", "known_error": "In our tests on over 100 crystals, our DFT code's and VASP's mean charges of an element differed by 0.01 e in the median, and by about 0.3 e at most, in perchlorates, where our DFT code's match a calculation with all the electrons."}, "notes": ["Sites are numbered by element in the order of the structure's list, and are given only where an element's atoms differ by 0.05 e or more.", "A Bader charge is not an oxidation state: in a salt it's usually smaller, and in an alloy it also counts how the atoms share the space.", "Our own script averages the atoms' charges, and gives any maximum of the density on a bond between two like atoms of a non-metal or metalloid to those atoms."], "caution": "The crystal's structure or ground state is in some doubt; see the notes after the results.", "values": {"mean_charges_e": {"C": 0.08, "H": 0.07, "N": -1.3}, "charges_of_unlike_sites_e": {"C1": -0.03, "C2": -0.04, "C3": -0.11, "C4": -0.13, "C5": -0.03, "C6": -0.01, "C7": 0.55, "C8": -0.02, "C9": 0.09, "C10": 0.61, "C11": 0.0, "H1": 0.06, "H2": 0.06, "H3": 0.1, "H4": 0.08, "H5": 0.06, "H6": 0.05}, "mean_basin_volumes_Å3": {"C": 10.6, "H": 6.5, "N": 17.2}}, "structure": {"cell": {"a": 3.684, "b": 25.233, "c": 8.166, "beta": 112.29}, "sites": [["C", "4e", 0.0782, 0.0674, 0.1505], ["C", "4e", 0.1146, 0.1625, 0.1311], ["C", "4e", 0.0709, 0.0227, 0.5433], ["C", "4e", 0.2002, 0.0642, 0.6208], ["C", "4e", 0.2425, 0.1164, 0.2243], ["C", "4e", 0.1818, 0.6606, 0.5405], ["C", "4e", 0.248, 0.1604, 0.6258], ["C", "4e", 0.209, 0.5646, 0.5163], ["C", "4e", 0.3626, 0.1116, 0.7087], ["C", "4e", 0.3244, 0.707, 0.641], ["C", "4e", 0.3434, 0.6111, 0.6158], ["H", "4e", 0.0247, 0.1619, 0.4929], ["H", "4e", 0.1801, 0.0317, 0.2279], ["H", "4e", 0.2351, 0.201, 0.1837], ["H", "4e", 0.2012, 0.745, 0.5835], ["H", "4e", 0.3376, 0.5269, 0.5722], ["H", "4e", 0.4708, 0.1169, 0.3556], ["N", "4e", 0.3996, 0.2072, 0.6986]], "relaxed_in": "r²SCAN+rVV10", "starting_structure": "a measured one from the Crystallography Open Database"}, "ground_state": {"method": "r²SCAN+rVV10", "program": "our DFT code", "energy_above_hull_meV_per_atom": 292, "magnetic_order": "none"}, "notes_on_the_results": {"notes": ["The remaining notes are on the crystal's structure and ground state.", "Its volume ends 7% smaller than in the measured structure from which it began. The calculation leaves out thermal and zero-point expansion.", "In our tests on crystals of molecules, so narrow a gap in r²SCAN+rVV10 was typically 25 to 40% narrower than HSE06's, which may itself be too narrow."]}, "run_times": {"this_property": ["Our DFT code, r²SCAN+rVV10 single point with Bader charges (72 atoms, 56 k-points): 77 s on 16 vCPUs (AMD EPYC)."]}}